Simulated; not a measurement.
{"formula": "TlVF4", "space_group": "P2_1/m", "property": "relaxed structure and formation energy", "method": {"name": "r²SCAN+U (U = 1 eV on V)", "program": "our DFT code", "known_error": "On oxides and halides with a U in our tests, it missed measured formation enthalpies by 0.03 eV per atom and volumes by 1% on average. Its competing phases and elements may have used any of our builds. Put on one zero, their energies agreed within 0.13 meV per atom in nine of ten, but about one magnetic run in fifty ended in another state."}, "notes": ["A learned potential took the relaxation's first steps, and DFT finished it. No distortion of lower symmetry was looked for, except any that an order of spins or orbitals brings, so the crystal may be unstable against one.", "The values with spin–orbit coupling rest on a further run, with no atom moved and the spins started along c. All the others leave it out. In our tests on six compounds, our DFT code and VASP differed by 0.01 eV per atom on average in the coupling's effect on the formation energy.", "The hull is built from a list of measured and predicted phases of these elements, in the same method. Most of those were relaxed by a learned potential and then loosely by DFT, which in a few left the potential's cell as it was.", "The energies of the metals with a U, and of O₂, F₂ and Cl₂, each have a shift that is fitted to measured formation enthalpies.", "In our tests on fluorides of Cr and Co, the method favoured the metal's higher valence by about 0.2 eV per metal atom, which bears on the energy above the hull.", "A label such as F1 counts that element's sites, in the structure's order.", "The formation energy is relative to hcp Tl, V's fitted energy and F₂'s fitted energy.", "Its gap is called direct or indirect in the zone of the magnetic cell, which is twice as large as the crystal's primitive cell and folds its bands.", "In our tests on five chlorides and bromides, the gap in r²SCAN with a U was up to 1.5 eV too narrow. We have tested no fluoride, whose gap may be several eV too narrow.", "r²SCAN+U can choose the wrong magnetic order, or give one to a crystal that really has none.", "With a U, an order of the d orbitals can distort a crystal far more than it really does."], "caution": "Some of these results are doubtful; see the notes after them.", "values": {"formation_energy_eV_per_atom": -2.814, "energy_above_hull_meV_per_atom": 14, "band_gap_eV": 1.72, "gap_is_direct": false, "least_direct_gap_eV": 1.75, "density_g_per_cm3": 5.74, "volume_Å3_per_atom": 15.99, "magnetic_order": "antiferromagnetic", "kind_of_order_is_decided_in_this_method": true, "net_moment_μB_per_formula_unit": 0.0, "formation_energy_with_spin_orbit_eV_per_atom": -2.781, "band_gap_with_spin_orbit_eV": 1.72, "dimensions_of_bonding": 3, "is_polar": false, "nearest_neighbours_Å": {"V–F": 1.89, "Tl–F": 2.69}, "neighbours": {"Tl": "7 F at 2.69 to 2.94 Å", "V": "6 F (2 at 1.89, 2 at 1.95 and 2 at 1.98 Å) [VF₆ octahedron]", "F1": "2 V at 1.95 Å (180° apart)", "F2": "2 V at 1.98 Å (151° apart) and 1 Tl at 2.92 Å", "F3": "1 V at 1.89 Å and 3 Tl (1 at 2.69, 1 at 2.89 and 1 at 2.94 Å)"}, "shortest_distances_of_other_pairs_Å": {"V–V": 3.84, "Tl–V": 3.9, "Tl–Tl": 3.9}, "lowest_mixture_of_other_formulas": [{"formula": "Tl2VF5", "space_group": "C2/c", "share_of_atoms": 0.667, "formation_energy_eV_per_atom": -2.614, "structure_is_from": "Alexandria"}, {"formula": "VF3", "space_group": "R-3c", "share_of_atoms": 0.333, "formation_energy_eV_per_atom": -3.192}], "energy_above_that_mixture_meV_per_atom": -7}, "structure": {"cell": {"a": 3.9, "b": 7.689, "c": 6.432, "beta": 96.03}, "sites": [["Tl", "2e", 0.3631, 0.25, 0.5028], ["V", "2a", 0, 0, 0], ["F", "2b", 0.5, 0, 0], ["F", "2e", 0.0184, 0.25, 0.0769], ["F", "4f", 0.0546, 0.552, 0.2894]], "relaxed_in": "r²SCAN+U (U = 1 eV on V)", "before_relaxation": {"source": "a calculated one, made by putting other elements into a structure from the Materials Project or the Crystallography Open Database and relaxing it with the learned potential PET-OMat", "space_group": "Cmcm", "cell": {"a": 4.002, "b": 13.264, "c": 7.91}, "sites": [["Tl", "4c", 0, 0.2689, 0.25], ["V", "4a", 0, 0, 0], ["F", "4b", 0, 0.5, 0], ["F", "4c", 0, 0.0314, 0.25], ["F", "8f", 0, 0.1432, 0.5462]]}}, "notes_on_the_results": {"notes": ["The crystal's relaxation began in space group Cmcm with 12 atoms in the primitive cell, and didn't keep that symmetry.", "Through its 7 F, Tl shares edges with 6 Tl and 2 V, and corners with 4 V. Through its 6 F, V shares edges with 2 Tl, and corners with 4 Tl and 4 V (V–F–V 151 to 180°).", "The crystal lies 14 meV per atom above another structure of this formula, one built by analogy with a form of TlMnF₄, in space group C2/c. That structure has a formation energy of −2.828 eV per atom and 15.0 Å³ per atom, and is listed with 12 atoms in its primitive cell. On its own mesh of k-points, that structure's gap is 1.8 eV in r²SCAN+U (a full calculation may find another magnetic order, and a gap that differs by about 1 eV).", "Occupations of the d shells' natural orbitals, out of 1 for each spin, with U = 1 eV on V: V, majority 0.99 × 2, 0.22, 0.17, 0.12 and minority 0.19, 0.15, 0.10, 0.07 × 2.", "The electrons with a U may settle in several states, and this is the lowest that a search found in this cell. The orbitals with a U have less symmetry than the starting structure, and the atoms were free to follow."]}, "run_times": {"relaxation_and_ground_state": ["Our DFT code, r²SCAN+U single point, 24 runs: from 8 s (12 atoms, 36 k-points, light settings) to 56 s (24 atoms, 16 k-points, spin-polarised, light settings) on 4 vCPUs, summing to 9.1 min.", "Our DFT code, r²SCAN+U single point (24 atoms, 48 k-points, spin-polarised, light settings): 8 s on 16 vCPUs (AMD EPYC).", "Our DFT code, r²SCAN+U search for the lowest filling of the orbitals, 3 runs (spin-polarised, light settings): from 24 s (24 atoms, 8 k-points) to 2.5 min (12 atoms, 12 k-points) on 4 vCPUs (Intel Xeon), summing to 5.5 min.", "Our DFT code, r²SCAN+U relaxation, 5 runs (spin-polarised): from 15 s (12 atoms, 48 k-points, 2 steps) to 88 s (12 atoms, 216 k-points, 2 steps) on 4 vCPUs, summing to 4.5 min.", "Our DFT code, r²SCAN+U relaxation (12 atoms, 216 k-points, spin-polarised, 2 steps): 5 s on one H100 GPU.", "Our DFT code, r²SCAN+U relaxation, 2 runs (24 atoms, spin-polarised): 39 s (108 k-points, 5 steps) and 48 s (24 k-points, 10 steps) on 16 vCPUs.", "Our DFT code, r²SCAN+U single point with band energies, 3 runs (24 atoms, 108 k-points, spin-polarised): from 20 s (bands at 30 k-points) to 38 s (bands at 75 k-points) on 16 vCPUs (Intel Xeon), summing to 85 s.", "Our DFT code, r²SCAN+U single point with band energies (24 atoms, 3×3×3 k-mesh, bands at 14 k-points, spin-polarised): 55 s on 4 vCPUs (Intel Xeon 6975P-C).", "Our DFT code, r²SCAN+U+SOC single point with band energies (24 atoms, 3×3×3 k-mesh, bands at 14 k-points): 45 s on 16 vCPUs (Intel Xeon 6975P-C).", "Together these used 2.3 vCPU-hours and 5 s of an H100."]}}